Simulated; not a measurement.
{"property": "capture of carriers at a defect's level", "host": "rutile SnO₂", "formula": "SnO2", "space_group": "P4_2/mnm", "defect": "C on a site of O", "symbol": "C_O", "level": "(+6/+5)", "series": ["Capture at the levels of C_O in rutile SnO₂", "Capture at the (+6/+5) level of C_O in rutile SnO₂, alone and with a neighbouring defect", "Capture at the (+6/+5) level of defects on a site of O in rutile SnO₂", "Capture at the (+6/+5) level of C on an anion's site, in several hosts"], "method": "Every value is calculated by DFT, and not measured, in our plane-wave PAW DFT code. Each is under its method's name: the screened hybrid HSE06; DD-r²SCAN, which is r²SCAN with a share of 1/ε∞ = 0.243 of unscreened exact exchange; the middle-range hybrid HISS; or plain r²SCAN, whose gap is too narrow. The cell has 120 sites, on r²SCAN's lattice, with one mean-value k-point and smooth cutoffs centred on 510 eV (HSE06 and HISS) and 540 eV (DD-r²SCAN and r²SCAN). Each charge's start came from a search of many sites, shapes and spins in r²SCAN and HSE06, on an earlier build. HSE06 relaxed those starts. To find two states that a downhill path joins, one charge's structure is then given the other charge and relaxed. Each method relaxed both states at those spins, and followed each along the line through the minima, with closed shells kept unpolarised. Lower electronic states were searched for at both minima's structures, and not at the other points. The points take a looser SCF tolerance than the default, which moved a test's energy by under 0.2 meV. Where the carrier leaves its orbital on the defect, the difference of the two curves is extended as a straight line. Levels have Kumagai and Oba's correction (Phys. Rev. B 89, 195205), and count from that method's own band edges. The ions beyond the cell are added, as a second vibration that a point charge displaces, to the relaxation energies, Huang–Rhys factors, light, barriers and cross-sections. Cross-sections follow Alkauskas, Yan and Van de Walle (Phys. Rev. B 90, 075202), on each method's anharmonic curves. All take HSE06's electron–phonon coupling with the bands within 26 meV of the edge, uncorrected for the cell's charge, and a point charge's Sommerfeld factor at HSE06's harmonic mean mass. That analysis is by our own code. There is no spin–orbit coupling, dispersion term, vibrational entropy or narrowing of the gap by vibrations.", "lab_check": {"result": "This kind missed most of the marks that were set before it was compared with measurements. Only its levels passed. The figures are HSE06's, mostly for Si, Ge and GaN, and no gate oxide or silicon nitride was checked.", "levels": "Passed in HSE06 and DD-r²SCAN, and missed in the other two. 55 of 57 were found, and missed by 0.13 eV on average (10% of the gap), and by up to 0.67. DD-r²SCAN's missed by 0.13, HISS's by 0.18 and r²SCAN's by 0.28. Differences within a host missed by 0.14 eV, which is 90% of their mean size, though those over 0.2 eV had the right sign in 93% of pairs. The only three in oxides (Ga₂O₃ and ZnO) were all about 0.4 eV too shallow (34 to 71% of their depth). HSE06's gaps of GaN and AlN are 8% too narrow, and the other hybrids' 5 to 16% too wide. Oxides' gaps may be further off.", "relaxation_energies": "Missed. 20 were too large by 0.17 eV on average (53% of the measured mean), as an offset and not a factor, and the other hybrids' were larger still. In GaN about 0.07 eV of that comes from how the measured ones are defined. Changes within a host were good to 28%, and those over 0.1 eV had the right sign in 96% of pairs. Ten phonon energies were 37% too low, largely as they leave out the ions beyond the cell.", "light": "Missed. All 16 energies were too low, by 0.45 eV on average (17%; DD-r²SCAN's missed by 12% and HISS's by 11%) and by up to 1.3 in ZnO, though changes over 0.2 eV within a host all had the right sign. Ten widths in GaN were within 11% on average, but their order was unreliable.", "cross_sections": "Missed badly. 30 of 44 got a value. The 16 that release under three times their relaxation energy were off by a median factor of 10, and by up to 10⁵. The other 14 were off by a median factor of about 6,000, and by up to 10¹⁰ or more, nearly all too low, as were all 7 at attractive centres.", "barriers": "Missed. The cross-sections' own had a value for only 11, which missed by 0.02 eV on average, or as much as their size. Of the 16 classical barriers on the curves, 8 were under 0.1 eV, and the rest were 0.12 to 2.3 eV. So a high barrier or a small cross-section here doesn't show that the real capture is slow."}, "known_error": "A random sample, of 69 levels of 25 defects, was repeated in HSE06 in a cell about twice as large, at one k-point. In gaps over 2 eV the levels moved by 0.3% of the gap on average, the relaxation energies by 1.5% of their mean and the barriers by 5% of theirs. In narrower gaps those were 1.3%, 7% and 27%, the last mostly in a few cases. Cross-sections typically moved under twofold, but at worst by over 10⁵ (in Ge). By the later, fuller set of those repeats, about one in nine distances between the minima, and one in seven Huang–Rhys factors, moved by 10% or more. Searching 26 crossings in all coordinates changed their barriers by about 20% of their mean, and lowered 5 by over 0.1 eV. In a small cell, VASP's HSE06 repeated 172 sums of the two relaxation energies to 0.3% of their mean in the wider gaps, and to 0.5% in the narrower. In one more it ended in another electronic state, and was 55% higher. A barrier that rests on an extended curve is rough. Searching 61 defects again, with three times the random moves, found a lower state at 7 of their 183 stable charges (4%).", "definitions": "Q is the mass-weighted distance along the straight line from the higher charge's minimum (x = 0) to the lower's (x = 1). A charge's relaxation energy is its energy at the other's structure above its own minimum. Its phonon energy is from the cell's curvature along Q about that minimum, and its Huang–Rhys factor counts the phonons in its relaxation. A barrier on the curves is the least classical energy at which the two states meet, with the carrier at its band's edge. Tunnelling or a crossing off the line can make a real activation energy far lower, and a repulsive centre's field adds to it. Marcus's is (released − λ)²/4λ, for the mean relaxation energy λ, where the two are within twofold. A capture is inverted if it releases more than the final charge's relaxation energy. Light's energies are vertical ones, between the level and that band's edge. They're given where they lie in the gap and both charges keep the carrier on the defect, and don't show that it glows. A width is at half height, for a Gaussian. It takes one vibration along the line for all those in the cell, and so is narrower than they would give wherever soft and stiff ones both take part. A cross-section is for direct capture by many phonons alone, into one final structure, and is the coefficient over √(3kT/m), with the density-of-states mass. It leaves out capture through excited or hydrogen-like states, other vibrations, Auger capture and light, so a real one can be far larger. The carrier is taken to be in its band, though many oxides trap holes by themselves. A host's atom between the sites, with an empty site beside it, has sometimes just swung aside by about 1 Å, with its bonds whole. A small v is a vacancy.", "notes_with_values_in_HSE06_unless_they_name_another_method": ["Some of these results are doubtful; see the notes after them."], "band_gap_eV": {"HSE06": 2.86, "DD-r²SCAN": 3.99, "HISS": 4.05, "r²SCAN": 1.78}, "level_above_valence_band_eV": {"HSE06": 1.35, "DD-r²SCAN": 1.93, "HISS": 2.15, "r²SCAN": 0.35}, "distance_between_the_minima_u½Å": {"HSE06": 3.11, "DD-r²SCAN": 3.39, "HISS": 3.44, "r²SCAN": 3.08}, "longest_move_of_an_atom_Å": {"HSE06": 0.15, "DD-r²SCAN": 0.17, "HISS": 0.18, "r²SCAN": 0.14}, "part_of_each_relaxation_energy_from_ions_beyond_the_cell_eV": 0.28, "states": [{"charge": 6, "net_spin_μB": 0, "structure_in_HSE06": "One C lies between the sites, with 3 O at 1.27 to 1.29 Å. A 3-fold site of O is empty, 2.26 Å from the C. Of the host's other atoms, these have drawn apart: Sn–O from 2.07 to 2.89 Å.", "relaxation_energy_eV": {"HSE06": 0.86, "DD-r²SCAN": 1.02, "HISS": 1.1, "r²SCAN": 0.78}, "phonon_energy_meV": {"HSE06": 22, "DD-r²SCAN": 23, "HISS": 24, "r²SCAN": 21}, "Huang_Rhys_factor": {"HSE06": 30.0, "DD-r²SCAN": 36.0, "HISS": 38.0, "r²SCAN": 27.0}}, {"charge": 5, "net_spin_μB": 1, "structure_in_HSE06": "One C lies between the sites, with 3 O at 1.27 to 1.29 Å. A 3-fold site of O is empty, 2.34 Å from the C. Of the host's other atoms, these have drawn apart: Sn–O from 2.07 to 2.76 Å.", "relaxation_is_a_rough_one_from_an_extended_curve_in": "HSE06, DD-r²SCAN, HISS and r²SCAN", "relaxation_energy_eV": {"HSE06": 0.62, "DD-r²SCAN": 0.82, "HISS": 0.88, "r²SCAN": 0.58}, "phonon_energy_meV": {"HSE06": 18, "DD-r²SCAN": 21, "HISS": 22, "r²SCAN": 17}, "Huang_Rhys_factor": {"HSE06": 23.0, "DD-r²SCAN": 29.0, "HISS": 31.0, "r²SCAN": 21.0}}], "electron_capture": {"reaction": "C_O(+6) + e⁻ → C_O(+5)", "centre": "attractive", "energy_released_eV": {"HSE06": 1.51, "DD-r²SCAN": 2.06, "HISS": 1.9, "r²SCAN": 1.43}, "barrier_rests_on_an_extended_curve_in": "HSE06, DD-r²SCAN, HISS and r²SCAN", "barrier_on_the_curves_eV": {"HSE06": "0.2 to 0.3, by where the extension begins", "HISS": "0.2 to 0.3, by where the extension begins", "r²SCAN": "0.2 to 0.3, by where the extension begins"}, "Marcus's_barrier_eV": {"HSE06": 0.2, "DD-r²SCAN": 0.36, "HISS": 0.21, "r²SCAN": 0.2}, "absorbed_light_that_frees_the_carrier_eV": {"HSE06": 2.36, "DD-r²SCAN": 3.08, "HISS": 2.99}, "no_cross_section": "No usable electron–phonon coupling was obtained."}, "hole_capture": {"reaction": "C_O(+5) + h⁺ → C_O(+6)", "centre": "repulsive", "energy_released_eV": {"HSE06": 1.35, "DD-r²SCAN": 1.93, "HISS": 2.15, "r²SCAN": 0.35}, "barrier_on_the_curves_eV": {"HSE06": 0.05, "r²SCAN": 0.04}, "Marcus's_barrier_eV": {"HSE06": 0.13, "DD-r²SCAN": 0.28, "HISS": 0.35, "r²SCAN": 0.04}, "emitted_light_eV": {"HSE06": 0.5, "DD-r²SCAN": 0.91, "HISS": 1.06}, "its_width_at_0_K_eV": {"DD-r²SCAN": 0.48, "HISS": 0.49}, "doubts_on_the_cross_section": "A point charge overstates the repulsion of so heavy or weakly screened a carrier.", "direct_multiphonon_cross_section_at_300_K_cm²": {"HSE06": "under 1e-24", "DD-r²SCAN": "under 1e-24", "HISS": "under 1e-24", "r²SCAN": "under 1e-24"}, "in_HSE06": {"coupling_eV_per_u½Å": 0.0063, "coupling_taken_at": "C_O(+5)", "Sommerfeld_factor_at_300_K": 1.2e-12}}, "agreement_between_methods": {"the_level_lies": {"in the gap's lower half": "HSE06, DD-r²SCAN and r²SCAN", "in the gap's upper half": "HISS"}, "the_electron's_capture_is": {"inverted": "HSE06, DD-r²SCAN, HISS and r²SCAN"}, "the_hole's_capture_is": {"inverted": "HSE06, DD-r²SCAN and HISS", "not inverted": "r²SCAN"}, "range_of_λ_among_the_hybrids_as_percent_of_its_mean": 28}, "atoms_in_HSE06": {"orbital_that_takes_the_carrier": "By Löwdin's projections at x = 0.5 and one k-point, which can make like atoms differ, it has 13% on Sn1 (mostly s), 10% on Sn3 (mostly s) and 8% on Sn2 (mostly s), and 20% on the half of the atoms that is furthest from the defect.", "bonds_and_near_distances_that_change_most_Å_from_+6_to_+5": ["Sn5–O4 2.298 → 2.196", "Sn4–O2 2.507 → 2.440", "O6–Sn1 1.959 → 2.003", "O4–Sn1 2.018 → 2.060", "Sn3–O7 1.905 → 1.945", "Sn3–O2 2.257 → 2.297"], "columns": "atom | place at x = 0, in Å from the defect's middle | move to x = 1, in Å | moments at x = 0 and 1, in μB | Bader charges likewise", "nearest_atoms": ["C1 | -0.88 -0.55 -0.45 | -0.05 -0.06 -0.04 | 0.00 0.02 | 2.39 2.38", "O1 | 0.20 -1.17 -0.70 | -0.07 -0.09 -0.07 | 0.00 0.02 | -1.29 -1.30", "O2 | -1.17 0.63 -0.82 | -0.05 -0.06 -0.05 | 0.00 0.01 | -1.31 -1.31", "O3 | -1.77 -1.22 0.21 | -0.03 -0.02 0.01 | 0.00 0.00 | -1.28 -1.28", "Sn1 | 1.93 -0.48 2.18 | -0.09 0.09 -0.08 | 0.00 0.18 | 2.57 2.35", "Sn2 | 2.14 -0.32 -1.31 | -0.06 0.04 0.07 | 0.00 0.11 | 2.58 2.46", "Sn3 | -0.70 2.35 0.56 | 0.09 -0.09 0.00 | 0.00 0.13 | 2.56 2.42", "O4 | 2.60 -1.19 0.41 | 0.03 -0.07 0.00 | 0.00 0.07 | -1.25 -1.26", "O5 | -2.06 -1.27 -2.64 | -0.04 -0.02 -0.02 | 0.00 0.00 | -1.28 -1.29", "Sn4 | -3.40 -0.42 -1.28 | -0.02 0.03 -0.01 | 0.00 0.01 | 2.58 2.57", "O6 | 2.74 -1.33 3.76 | -0.04 0.04 -0.07 | 0.00 0.00 | -1.30 -1.31", "O7 | -2.20 3.51 0.43 | 0.07 -0.06 0.00 | 0.00 0.00 | -1.30 -1.30", "Sn5 | 4.22 -2.81 0.44 | -0.02 0.02 0.00 | 0.00 0.01 | 2.64 2.64"]}, "curves_in_HSE06": {"columns": "x | Q in u½Å | the cell's energy in eV above its own minimum, of C_O(+6) | of C_O(+5). Brackets mark a point that the curve leaves out, as one charge's electrons are changing their state there or before it, and a dash one that wasn't obtained.", "points": ["-2.15 | -6.68 | 2.600 | (3.007)", "-1.58 | -4.90 | 1.399 | (1.806)", "-1.03 | -3.20 | 0.598 | (0.990)", "-0.49 | -1.54 | 0.139 | (0.483)", "0.00 | 0.00 | 0.000 | (0.223)", "0.25 | 0.78 | 0.036 | (0.139)", "0.50 | 1.55 | 0.144 | 0.071", "0.75 | 2.33 | 0.324 | 0.020", "1.00 | 3.11 | 0.577 | 0.000", "1.68 | 5.22 | 1.625 | 0.208", "2.12 | 6.60 | 2.596 | 0.623", "2.63 | 8.19 | 3.952 | 1.411", "3.16 | 9.84 | (5.532) | 2.601"]}, "host_crystal": {"primitive_cell_Å": ["0.0000 0.0000 3.2007", "4.7596 0.0000 0.0000", "0.0000 4.7596 0.0000"], "supercell_matrix": [[-2, 2, -1], [2, -1, -2], [-2, -2, 1]], "nearest_image_Å": 12.4, "means_over_directions_in_r²SCAN": {"optical_permittivity": 4.12, "static_permittivity": 11.2, "mean_longitudinal_optical_phonon_meV": 79}, "masses_of_one_band_and_valley_in_HSE06": {"electron": {"density_of_states": 0.23, "harmonic_mean": 0.23}, "hole": {"density_of_states": 1.4, "harmonic_mean": 1.4}}}, "notes_on_the_results": {"notes_with_values_in_HSE06_unless_they_name_another_method": ["In C_O(+6), C has left its site.", "The search for starts, in HSE06 or r²SCAN, met a state well under its own lowest C_O(+6), at this charge or another, in which the host had rearranged further or another defect had formed. That state wasn't taken as a start.", "In C_O(+5), C has left its site.", "C_O(+5) is never the lowest charge (a negative U), by at least 0.29 eV: +6 and +3 are equal at 1.06 eV from the valence band's edge.", "The search for starts, in HSE06 or r²SCAN, met a state well under its own lowest C_O(+5), at this charge or another, in which the host had rearranged further or another defect had formed. That state wasn't taken as a start.", "In HSE06, DD-r²SCAN, HISS and r²SCAN the charge correction of C_O(+6) is large or fits poorly, so the level is less sure.", "In HSE06, DD-r²SCAN, HISS and r²SCAN the charge correction of C_O(+5) is large or fits poorly, so the level is less sure."]}, "run_times": ["HSE06 relaxation and search for lower electronic states in our DFT code, 3 runs (120 atoms): 17 to 23 s each on one H100.", "HSE06 in our DFT code: both charges' relaxations, the points of both curves, and the searches for lower electronic states (120 atoms): 122 s on one H100.", "HSE06 relaxation of the perfect supercell, and band edges in the primitive cell, in our DFT code (120 atoms): 16 s on one H200.", "HSE06 electron–phonon couplings with the band edges in our DFT code (120 atoms): 61 s on one H100.", "DD-r²SCAN in our DFT code: both charges' relaxations, the points of both curves, and the searches for lower electronic states (120 atoms): 175 s on one H100.", "DD-r²SCAN relaxation of the perfect supercell, and band edges in the primitive cell, in our DFT code (120 atoms): 12 s on one H200.", "HISS in our DFT code: both charges' relaxations, the points of both curves, and the searches for lower electronic states (120 atoms): 195 s on one H100.", "HISS relaxation of the perfect supercell, and band edges in the primitive cell, in our DFT code (120 atoms): 22 s on one H200.", "r²SCAN in our DFT code: both charges' relaxations, the points of both curves, and the searches for lower electronic states (120 atoms): 527 s on 32 vCPUs (AMD EPYC 9755).", "r²SCAN relaxation of the perfect supercell, and band edges in the primitive cell, in our DFT code (120 atoms): 14 s on 32 vCPUs (Intel Xeon)."]}